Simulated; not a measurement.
{"formula": "YOF", "space_group": "P4/nmm", "property": "spin–orbit splittings at the band edges", "method": {"name": "r²SCAN with spin–orbit coupling", "program": "dft", "known_error": "In our tests on 11 semiconductors with no atom heavier than tellurium, r²SCAN's split-off energies were typically 5% under the measured ones (in Carrier and Wei, arXiv:cond-mat/0403409), while its gaps are usually too narrow, and its spin splittings have had only one test against measurement (Sakano et al., arXiv:1205.3005)."}, "notes": ["The bands, and so the gap, were made self-consistent with spin–orbit coupling, with no atom moved.", "The crystal has an inversion, which with time reversal keeps every level twofold, so no band's spins are split.", "Coordinates of k are in the reciprocal axes of the conventional cell.", "The remaining notes are on the crystal's structure and ground state.", "A real form can lie above another if it is made at high pressure or temperature. DFT can also misrank two forms, as r²SCAN puts rutile above anatase, and hcp Co above bcc.", "The gap in r²SCAN is typically 20 to 30% too narrow, by our tests."], "values": {"r²SCAN_gap_without_the_coupling_eV": 5.59, "r²SCAN_gap_with_the_coupling_eV": 5.59, "valence_top_at": "near k = (0.25, 0.25, 0.5)", "conduction_bottom_at": "Γ", "valence_spin_splitting_meV": 0, "valence_spin_splitting_coefficient_α_eV_Å": 0, "conduction_spin_splitting_meV": 0, "conduction_spin_splitting_coefficient_α_eV_Å": 0}, "measured": ["Measured on YOF (R-3m): band gap 7.2 eV (powder)."], "structure": {"origin_choice": 2, "cell": {"a": 3.833, "c": 5.45}, "sites": [["Y", "2c", 0.25, 0.25, 0.2113], ["O", "2a", 0.75, 0.25, 0], ["F", "2b", 0.75, 0.25, 0.5]], "relaxed_in": "r²SCAN", "starting_structure": "a calculated one from the Materials Project"}, "ground_state": {"method": "r²SCAN", "program": "dft", "energy_above_hull_meV_per_atom": 17, "magnetic_order": "none"}, "notes_on_the_results": {"notes": ["Without the coupling, neither edge is a threefold level that lies clear of the other bands, so no split-off energy is given.", "The remaining notes are on the crystal's structure and ground state.", "The crystal lies 17 meV per atom above another structure of this formula, a measured one (COD 2106385) in space group R-3m."]}, "run_times": {"this_property": ["r²SCAN+SOC single point with band energies (6 atoms, 108 k-points, with a search for the band edges over many further k-points): 6 s on 16 vCPUs (AMD EPYC)."]}}